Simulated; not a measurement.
{"formula": "Mo2Se3S", "space_group": "P-6m2", "property": "infrared spectrum", "method": {"name": "r²SCAN+rVV10, from the harmonic vibrations at Γ and the Born charges, with the response to a field in r²SCAN", "program": "dft", "known_error": "In our tests of r²SCAN on 200 measured infrared and Raman lines of 41 crystals, half of the frequencies were within 1.6% and nine in ten within 7%, soft ones worst, but no intensity was compared with a measurement."}, "notes": ["By symmetry, the optical modes are 5A1′ + 5E″, seen in Raman spectra alone; 6A2″, seen in infrared spectra alone; and 6E′, seen in both Raman and infrared spectra.", "Only a few kinds of bond are examined in naming a mode's motion, so it may also stretch others.", "The lines are at their harmonic, transverse frequencies. Stability away from Γ wasn't calculated. Intensities are areas, averaged over directions and for a mole of the formula as it's written. A relative one has the largest as 100, and is null where symmetry forbids the line. Brackets give the direction of the field that is absorbed. Only the main shares of the kinetic energy are given."], "caution": "Some of these results are doubtful; see the notes after them.", "structure": {"cell": {"a": 3.27, "c": 25.868}, "sites": [["Mo", "1a", 0, 0, 0], ["Mo", "1b", 0, 0, 0.5], ["Mo", "2h", "1/3", "2/3", 0.2456], ["Se", "2g", 0, 0, 0.1811], ["Se", "2g", 0, 0, 0.3102], ["Se", "2h", "1/3", "2/3", 0.4355], ["S", "2h", "1/3", "2/3", 0.059]], "relaxed_in": "r²SCAN+rVV10", "starting_structure": "a calculated one from the Alexandria database"}, "values": {"infrared_active_lines": 12, "strongest_line_cm-1": 290, "its_intensity_km_per_mol": 127, "total_intensity_km_per_mol": 169, "highest_polar_longitudinal_frequency_cm-1": 455, "lines": [{"frequency_cm-1": 17, "symmetry": "E″", "relative_intensity": null, "raman_active": true, "kinetic_energy": "Se 62%, Mo 38%"}, {"frequency_cm-1": 19, "symmetry": "E′ (⊥ c)", "relative_intensity": 0, "raman_active": true, "kinetic_energy": "Mo 46%, Se 40%"}, {"frequency_cm-1": 27, "symmetry": "E′ (⊥ c)", "relative_intensity": 0, "raman_active": true, "kinetic_energy": "Mo 48%, Se 33%, S 19%"}, {"frequency_cm-1": 31, "symmetry": "A1′", "relative_intensity": null, "raman_active": true, "kinetic_energy": "Se 62%, Mo 38%"}, {"frequency_cm-1": 34, "symmetry": "A2″ (∥ c)", "relative_intensity": 0, "raman_active": false, "kinetic_energy": "Mo 45%, Se 42%"}, {"frequency_cm-1": 47, "symmetry": "A2″ (∥ c)", "relative_intensity": 0, "raman_active": false, "kinetic_energy": "Mo 50%, Se 30%, S 20%"}, {"frequency_cm-1": 170, "symmetry": "E″", "relative_intensity": null, "raman_active": true, "kinetic_energy": "Se 100%"}, {"frequency_cm-1": 170, "symmetry": "E′ (⊥ c)", "relative_intensity": 0, "raman_active": true, "kinetic_energy": "Se 100%"}, {"frequency_cm-1": 171, "symmetry": "E″", "relative_intensity": null, "raman_active": true, "kinetic_energy": "Se 100%"}, {"frequency_cm-1": 245, "symmetry": "A1′", "relative_intensity": null, "raman_active": true, "kinetic_energy": "Se 100%", "motion": "stretches Mo–Se"}, {"frequency_cm-1": 246, "symmetry": "A2″ (∥ c)", "relative_intensity": 0, "raman_active": false, "kinetic_energy": "Se 100%", "motion": "stretches Mo–Se"}, {"frequency_cm-1": 248, "symmetry": "A1′", "relative_intensity": null, "raman_active": true, "kinetic_energy": "Se 100%", "motion": "stretches Mo–Se"}, {"frequency_cm-1": 274, "symmetry": "E″", "relative_intensity": null, "raman_active": true, "kinetic_energy": "S 100%", "motion": "stretches Mo–S"}, {"frequency_cm-1": 290, "symmetry": "E′ (⊥ c)", "relative_intensity": 6, "raman_active": true, "kinetic_energy": "Mo 62%, Se 38%", "motion": "stretches Mo–Se"}, {"frequency_cm-1": 290, "symmetry": "E″", "relative_intensity": null, "raman_active": true, "kinetic_energy": "Mo 62%, Se 38%", "motion": "stretches Mo–Se"}, {"frequency_cm-1": 290, "symmetry": "E′ (⊥ c)", "relative_intensity": 100, "raman_active": true, "kinetic_energy": "Mo 62%, Se 38%", "motion": "stretches Mo–Se"}, {"frequency_cm-1": 356, "symmetry": "A2″ (∥ c)", "relative_intensity": 10, "raman_active": false, "kinetic_energy": "Mo 62%, Se 38%", "motion": "stretches Mo–Se"}, {"frequency_cm-1": 358, "symmetry": "A1′", "relative_intensity": null, "raman_active": true, "kinetic_energy": "Mo 62%, Se 38%", "motion": "stretches Mo–Se"}, {"frequency_cm-1": 358, "symmetry": "A2″ (∥ c)", "relative_intensity": 0, "raman_active": false, "kinetic_energy": "Mo 62%, Se 38%", "motion": "stretches Mo–Se"}, {"frequency_cm-1": 365, "symmetry": "E′ (⊥ c)", "relative_intensity": 12, "raman_active": true, "kinetic_energy": "S 60%, Mo 40%", "motion": "stretches Mo–S"}, {"frequency_cm-1": 407, "symmetry": "A1′", "relative_intensity": null, "raman_active": true, "kinetic_energy": "S 100%", "motion": "stretches Mo–S"}, {"frequency_cm-1": 455, "symmetry": "A2″ (∥ c)", "relative_intensity": 5, "raman_active": false, "kinetic_energy": "S 60%, Mo 40%", "motion": "stretches Mo–S"}]}, "ground_state": {"method": "r²SCAN+rVV10", "program": "dft", "energy_above_hull_meV_per_atom": 9, "magnetic_order": "none"}, "notes_on_the_results": {"notes": ["The Born charges, as means over directions and each element's atoms, are −1.19 for Mo, 0.67 for Se and 0.38 for S. A line's dipole needn't follow from the mean Born charges, since their principal values run from −1.66 to −0.69 for Mo and from 0.32 to 0.83 for Se.", "The lowest vibration at Γ, at 17 cm⁻¹, is too near zero to tell whether the crystal would distort.", "The remaining notes are on the crystal's structure and ground state.", "The crystal's relaxation began in space group P3m1 with 12 atoms in the primitive cell, and ended within 0.03 Å of the higher symmetry of space group P-6m2.", "In r²SCAN+rVV10, a gap as narrow as this crystal's is often half the real one, or less."]}, "run_times": {"this_property": ["r²SCAN+rVV10 finite-difference Γ-point phonons with their ground state (12 atoms, 288 k-points): 3.1 min on 16 vCPUs (AMD EPYC).", "r²SCAN DFPT permittivity and Born charges with their ground state (12 atoms, 288 k-points, further k-points of its own for the field's response): 52 s on 16 vCPUs (AMD EPYC).", "Together these used 64 vCPU-minutes."]}}